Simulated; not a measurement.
{"formula": "Sn5Te7", "space_group": "C2/m", "property": "orbital make-up of the electronic states", "method": {"name": "r²SCAN+rVV10, with Löwdin's projections of the states", "program": "our DFT code", "known_error": "In our tests on 61 crystals, our DFT code and VASP agreed within 0.05 eV on a centre and 1 point on a share nine times in ten, but another choice of orbitals often changes a share by 10 to 60% of itself, and typically moves a centre by 0.1 eV, or by 0.3 for an early metal's d and 0.7 for a metal's p."}, "notes": ["Our DFT code projects the states on free atoms' orbitals, made orthogonal by Löwdin's method, and our own script averages over energy, so counts and shares are approximate.", "A shell's centre is the mean energy of the middle 80% of its filled states, over all its element's atoms, and its marks are the means around their 10% and 90% points. Its count includes its share of the bonds, so a formally empty shell has one too.", "Energies are from the Fermi level, and states are counted down to −17 eV. A shell may have gaps between its marks, so its centre is a mean and needn't be a level. Weight in a distant band can pull a mark far out, and the centre too.", "Densities of states are of both spins, and are converged to about 5%, except beside narrow peaks and in dips. Those at the Fermi level are averaged over about 0.1 eV, so beside a steep edge they take in its tail.", "The rest of the states lies in shells that aren't named, such as most elements' outer s, or in no orbital, as between the atoms.", "These states are calculated without spin–orbit coupling, which would split Sn 5p and Te 5p."], "caution": "The crystal's structure or ground state is in some doubt; see the notes after the results.", "values": {"filled_shells": {"Sn 5s": {"electrons_per_atom": 1.7, "centre_eV": -6.72, "lower_mark_eV": -10.6, "upper_mark_eV": -1.5}, "Sn 5p": {"electrons_per_atom": 2.1, "centre_eV": null, "lower_mark_eV": null, "upper_mark_eV": -1.4}, "Te 5s": {"electrons_per_atom": 1.8, "centre_eV": -11.16, "lower_mark_eV": -12.3, "upper_mark_eV": -6.9}, "Te 5p": {"electrons_per_atom": 4.3, "centre_eV": -2.58, "lower_mark_eV": -5.9, "upper_mark_eV": -0.9}}, "states_at_the_fermi_level_per_eV_per_atom": 0.36, "mean_states_per_eV_per_atom_in_ranges_from_the_fermi_level": {"−1.5 to 0 eV": 0.62, "−0.3 to 0 eV": 0.28, "0 to 0.3 eV": 0.49, "0 to 1.5 eV": 0.22}, "shares_at_the_fermi_level_percent": {"Te 5p": 65, "Sn 5s": 23, "Sn 5p": 7, "Te 5s": 1, "the rest": 3}, "states_at_the_fermi_level_per_eV_per_atom_of_its_element": {"Sn 5s": 0.2, "Sn 5p": 0.06, "Te 5s": 0.008, "Te 5p": 0.41}}, "structure": {"cell": {"a": 14.031, "b": 4.31, "c": 13.247, "beta": 103.44}, "sites": [["Sn", "2a", 0, 0, 0], ["Sn", "4i", 0.1275, 0, 0.4405], ["Sn", "4i", 0.3294, 0, 0.1781], ["Te", "2d", 0, 0.5, 0.5], ["Te", "4i", 0.0187, 0, 0.7834], ["Te", "4i", 0.2689, 0, 0.6447], ["Te", "4i", 0.3477, 0, 0.9566]], "relaxed_in": "r²SCAN+rVV10", "starting_structure": "a calculated one from the Alexandria database"}, "ground_state": {"method": "r²SCAN+rVV10", "program": "our DFT code", "energy_above_hull_meV_per_atom": 42, "magnetic_order": "none"}, "notes_on_the_results": {"notes": ["Part of Sn 5p lies far down, among the s bands, which pull its lower mark down to −11.4 eV, and can pull its centre too, which comes out at −4.08 eV, so neither is given as a value.", "Within 1.5 eV of the Fermi level the density of states, per eV and atom and averaged over about 0.1 eV, is highest (1.13) at −1.15 eV. Unaveraged, it is under 0.002, as in a gap or a very light band, from about +0.91 to +1.46 eV.", "The remaining notes are on the crystal's structure and ground state.", "Another structure of this formula, one built by analogy with a form of Sn₄SbTe₇, in space group P-3m1, lies 42 meV per atom below the crystal."]}, "run_times": {"this_property": ["Our DFT code, r²SCAN+rVV10 single point with density of states (12 atoms, 243 k-points, 1,280-point k-mesh for the density of states): 1.8 min on 16 vCPUs (AMD EPYC)."]}}